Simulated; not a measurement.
{"formula": "Nb10Ge6C", "space_group": "P-31m", "property": "plasma frequency and Fermi velocity", "method": {"name": "r²SCAN", "program": "The DFT code and BoltzTraP2 26.3.1", "known_error": "In our tests on 28 metals, its plasma frequencies missed the measured ones by 13% in the median and were mostly too high, most of all in the magnets Fe and FeSn, at 1.7 and 2.6 times the measured."}, "notes": ["BoltzTraP2 interpolated the bands from 666 irreducible k-points. The sums over the Fermi surface are at 300 K, without spin–orbit coupling. The plasma frequency is Drude's, unscreened. All electrons are taken to have one mean free path λ, which isn't calculated. Correlations that make electrons heavier are left out."], "structure": {"cell": {"a": 7.679, "c": 5.307}, "sites": [["Nb", "2c", "1/3", "2/3", 0], ["Nb", "2d", "1/3", "2/3", 0.5], ["Nb", "6k", 0.2385, 0, 0.2422], ["Ge", "6k", 0.3982, 0, 0.7438], ["C", "1a", 0, 0, 0]], "relaxed_in": "r²SCAN", "starting_structure": "a calculated one from the Materials Project"}, "values": {"plasma_frequency_eV": 3.32, "rms_fermi_velocity_1e5_m_per_s": 3.57, "resistivity_times_mean_free_path_1e-16_ohm_m2": 16.8, "lowest_plasma_frequency_eV": 3.26, "highest_plasma_frequency_eV": 3.46, "resistivity_times_mean_free_path_along_best_axis_1e-16_ohm_m2": 16.0, "resistivity_times_mean_free_path_along_worst_axis_1e-16_ohm_m2": 17.3}, "ground_state": {"method": "r²SCAN", "program": "dft", "energy_above_hull_meV_per_atom": 0, "magnetic_order": "none"}, "notes_on_the_results": {"notes": ["The plasma frequency is 3.26 eV in the ab plane and 3.46 along c, with a root mean square of 3.32. On their own k-mesh, these sums have 0.53 states per eV and atom at the Fermi level.", "The resistivity times λ is 17.3 × 10⁻¹⁶ Ω m² in the ab plane and 16.0 along c, with a harmonic mean of 16.8."]}, "run_times": {"this_property": ["r²SCAN single point with band energies, 7 runs (17 atoms, 200 k-points): from 12 s (bands at 44 k-points) to 52 s (bands at 666 k-points) on 16 vCPUs (AMD EPYC), summing to 3.4 min.", "BoltzTraP2, band interpolation and Boltzmann transport, 4 runs (17 atoms): from 3 s (8 bands, 44 irreducible k-points) to 6 s (9 bands, 666 irreducible k-points) on 4 vCPUs (AMD EPYC), summing to 16 s.", "Together these used 55 vCPU-minutes."]}}